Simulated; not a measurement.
{"formula": "RbSm3F10", "space_group": "Fm-3m", "property": "elastic stiffness", "method": {"name": "r²SCAN, from the stresses under strains of about 1% with the atoms relaxed, at 0 K", "program": "our DFT code", "known_error": "In our tests of r²SCAN on semiconductors and insulators without moments, the bulk modulus was typically 6% from the measured one (167 crystals), and the shear modulus 4%, mostly too high (57)."}, "notes": ["The constants are the independent ones, in Voigt's notation.", "The first three moduli are a polycrystal's, as Hill's means of Reuss's and Voigt's bounds, and they give the sound speeds and the Debye temperature. The hydrostatic bulk modulus is a single crystal's, in the limit of zero pressure. The minimum conductivity is Cahill's estimate of what vibrations alone would carry in the same solid fully disordered, at high temperature, and isn't the crystal's.", "An elastically stable crystal can still have unstable vibrations.", "With 4f held in the core, any softening from those electrons' order or their response to a strain is left out. In our tests on 19 such crystals of trivalent lanthanides, eight of them elements, the bulk modulus was typically 4% from the measured one.", "The remaining notes are on the crystal's structure and ground state.", "Sm is calculated as trivalent, with its 4f electrons held in the core, so their moment and levels are left out. Its PAW file is pslibrary's, regenerated with an added f projector that was set by agreement with VASP.", "Sm's empty 4f level may really lie below the conduction band, and narrow the gap.", "The gap in r²SCAN is usually too narrow, unless a real 4f level lies inside it."], "structure": {"cell": {"a": 11.871}, "sites": [["Rb", "8c", 0.25, 0.25, 0.25], ["Sm", "24e", 0.2604, 0, 0], ["F", "32f", 0.3892, 0.3892, 0.3892], ["F", "48h", 0, 0.1659, 0.1659]], "relaxed_in": "r²SCAN", "starting_structure": "a measured one from the Crystallography Open Database"}, "values": {"bulk_modulus_GPa": 89.7, "shear_modulus_GPa": 42.3, "young_modulus_GPa": 110, "poisson_ratio": 0.3, "elastically_stable": true, "elastic_constants_GPa": {"C11": 140, "C12": 64.4, "C44": 45.5}, "density_g_per_cm3": 5.77, "hydrostatic_bulk_modulus_GPa": 89.7, "bulk_modulus_bounds_GPa": [89.7, 89.7], "shear_modulus_bounds_GPa": [42.2, 42.5], "universal_anisotropy_index": 0.04, "bulk_over_shear_modulus": 2.12, "young_moduli_along_x_y_z_GPa": [99.8, 99.8, 99.8], "linear_compressibilities_along_x_y_z_per_TPa": [3.72, 3.72, 3.72], "longitudinal_sound_speed_km_per_s": 5.03, "transverse_sound_speed_km_per_s": 2.71, "mean_sound_speed_km_per_s": 3.02, "debye_temperature_K": 366, "minimum_lattice_thermal_conductivity_W_per_m_K": 0.96}, "ground_state": {"method": "r²SCAN", "program": "our DFT code", "energy_above_hull_meV_per_atom": 0, "magnetic_order_without_4f_moments": "none"}, "run_times": {"this_property": ["Our DFT code, r²SCAN relaxation in a fixed cell for the elastic constants, 3 runs (28 atoms, 4×4×4 k-mesh): from 11 s (3 steps) to 17 s (4 steps) on 16 vCPUs (AMD EPYC), summing to 44 s."]}}